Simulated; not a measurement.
{"formula": "LaRu4P12", "space_group": "Im-3", "property": "relaxed structure and ground state", "method": {"name": "MS2", "program": "VASP 6.6.1", "in_general": "The crystal is relaxed with density functional theory in VASP, a plane-wave PAW code, using MS2, a meta-GGA functional, with spin. DFT starts from a learned potential's guess (PET-MAD or PET-OMat) where that lies near the starting structure, and from the starting structure too where the guess goes far. A few collinear magnetic orders are tried wherever a moment survives, and the relaxation keeps the starting symmetry unless such an order lowers it. All this is at 0 K, for perfectly ordered crystals, without zero-point energy, spin–orbit coupling, a Hubbard U or long-range dispersion forces. VASP gives the energies, forces and stresses, and our own optimiser moves the atoms and the cell, with the stress corrected for the finite cutoff. In our tests, runs on one structure settled in states up to 0.17 eV per atom apart, and volumes were up to 8% too small."}, "values": {"volume_Å3_per_atom": 15.39, "density_g_per_cm3": 5.81, "formation_energy_eV_per_atom": -0.683, "band_gap_eV": 0.0, "magnetic_order": "none"}, "structure": {"cell": {"a": 8.059}, "sites": [["La", "2a", 0, 0, 0], ["Ru", "8c", 0.25, 0.25, 0.25], ["P", "24g", 0, 0.1418, 0.3597]], "relaxed_in": "MS2", "starting_structure": "a calculated one from the Materials Project", "before_relaxation": {"space_group": "Im-3", "cell": {"a": 8.08}, "sites": [["La", "2a", 0, 0, 0], ["Ru", "8c", 0.25, 0.25, 0.25], ["P", "24g", 0, 0.1437, 0.3586]]}}, "notes_on_the_results": {"notes": ["Relaxed LaRu₄P₁₂: space group Im-3, 17 atoms in the primitive cell, 15.39 Å³ per atom, 5.81 g/cm³", "Neighbours: La has 12 P at 3.12 Å and 8 Ru at 3.49 Å. Ru has 6 P at 2.37 Å and 2 La at 3.49 Å [RuP₆ octahedron, angles 82 to 98°]. P has 2 P at 2.26 and 2.29 Å, 2 Ru at 2.37 Å and 1 La at 3.12 Å.", "Formation energy: −0.683 eV per atom, from double hcp La (space group P6_3/mmc), hcp Ru (space group P6_3/mmc) and black P (space group Cmce; measured enthalpies usually start from red P or else from white P, which lies higher).", "Magnetism: no moments survive from a start with parallel spins.", "Band gap (MS2): none, so it is a metal. The density of states at the Fermi level, averaged over about 0.1 eV, is 0.25 per eV per atom."]}, "run_times": {"this_calculation": ["VASP, MS2 single point, 2 runs (17 atoms): 2.9 min (3×3×3 k-mesh, spin-polarised, light settings) and 5.8 min (6×6×6 k-mesh) on 4 vCPUs (AMD EPYC).", "The learned potential PET-OMat, finite-difference Hessian to precondition DFT's relaxation (17 atoms): 7 s on 4 vCPUs (AMD EPYC).", "VASP, MS2 relaxation (17 atoms, 5×5×5 k-mesh, 4 steps): 4.5 min on 16 vCPUs (AMD EPYC).", "VASP, MS2 single point with band energies (17 atoms, 6×6×6 k-mesh, bands at 35 k-points): 4.1 min on 16 vCPUs (AMD EPYC).", "Together these used 2.9 vCPU-hours."]}}